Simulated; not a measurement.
{"formula": "MgGaAlS4", "space_group": "Imma", "property": "infrared spectrum", "method": {"name": "r²SCAN, from the harmonic vibrations at Γ and the Born charges", "program": "dft", "known_error": "In our tests of r²SCAN on 200 measured infrared and Raman lines of 41 crystals, half of the frequencies were within 1.6% and nine in ten within 7%, soft ones worst, but no intensity was compared with a measurement."}, "notes": ["By symmetry, the optical modes are 5Ag + 2B1g + 4B2g + 4B3g, seen in Raman spectra alone; 8B1u + 6B2u + 6B3u, seen in infrared spectra alone; and 4Au, seen in neither.", "Only a few kinds of bond are examined in naming a mode's motion, so it may also stretch others.", "The lines are at their harmonic, transverse frequencies. Stability away from Γ wasn't calculated. Intensities are areas, averaged over directions and for a mole of the formula as it's written. A relative one has the largest as 100, and is null where symmetry forbids the line. Brackets give the direction of the field that is absorbed. Only the main shares of the kinetic energy are given.", "The remaining notes are on the crystal's structure and ground state.", "The gap in r²SCAN is typically 20 to 30% too narrow, by our tests."], "caution": "Some of these results are doubtful; see the notes after them.", "values": {"infrared_active_lines": 20, "strongest_line_cm-1": 329, "its_intensity_km_per_mol": 698, "total_intensity_km_per_mol": 4064, "highest_polar_longitudinal_frequency_cm-1": 455, "lines": [{"frequency_cm-1": 111, "symmetry": "B3u (∥ a)", "relative_intensity": 8, "raman_active": false, "kinetic_energy": "S 41%, Ga 37%, Mg 20%"}, {"frequency_cm-1": 126, "symmetry": "B1u (∥ c)", "relative_intensity": 4, "raman_active": false, "kinetic_energy": "S 39%, Ga 37%"}, {"frequency_cm-1": 127, "symmetry": "Au", "relative_intensity": null, "raman_active": false, "kinetic_energy": "S 40%, Al 34%, Mg 26%"}, {"frequency_cm-1": 130, "symmetry": "B3u (∥ a)", "relative_intensity": 0, "raman_active": false, "kinetic_energy": "Mg 46%, S 42%"}, {"frequency_cm-1": 130, "symmetry": "B2u (∥ b)", "relative_intensity": 1, "raman_active": false, "kinetic_energy": "S 42%, Ga 30%, Al 28%"}, {"frequency_cm-1": 134, "symmetry": "B2g", "relative_intensity": null, "raman_active": true, "kinetic_energy": "Ga 73%, S 27%"}, {"frequency_cm-1": 138, "symmetry": "B3g", "relative_intensity": null, "raman_active": true, "kinetic_energy": "Ga 67%, S 33%"}, {"frequency_cm-1": 138, "symmetry": "B2u (∥ b)", "relative_intensity": 0, "raman_active": false, "kinetic_energy": "Al 41%, S 38%, Mg 16%"}, {"frequency_cm-1": 139, "symmetry": "Ag", "relative_intensity": null, "raman_active": true, "kinetic_energy": "Ga 72%, S 28%"}, {"frequency_cm-1": 169, "symmetry": "Au", "relative_intensity": null, "raman_active": false, "kinetic_energy": "Al 51%, Mg 26%, S 24%"}, {"frequency_cm-1": 179, "symmetry": "B1u (∥ c)", "relative_intensity": 0, "raman_active": false, "kinetic_energy": "Mg 47%, S 27%, Al 25%"}, {"frequency_cm-1": 196, "symmetry": "B1g", "relative_intensity": null, "raman_active": true, "kinetic_energy": "S 100%"}, {"frequency_cm-1": 201, "symmetry": "B2g", "relative_intensity": null, "raman_active": true, "kinetic_energy": "S 97%"}, {"frequency_cm-1": 202, "symmetry": "B3g", "relative_intensity": null, "raman_active": true, "kinetic_energy": "S 98%"}, {"frequency_cm-1": 202, "symmetry": "B1g", "relative_intensity": null, "raman_active": true, "kinetic_energy": "S 100%"}, {"frequency_cm-1": 205, "symmetry": "Ag", "relative_intensity": null, "raman_active": true, "kinetic_energy": "S 100%"}, {"frequency_cm-1": 253, "symmetry": "B2g", "relative_intensity": null, "raman_active": true, "kinetic_energy": "S 79%, Ga 21%", "motion": "stretches Ga–S"}, {"frequency_cm-1": 262, "symmetry": "B3u (∥ a)", "relative_intensity": 72, "raman_active": false, "kinetic_energy": "S 63%, Ga 23%", "motion": "stretches Ga–S"}, {"frequency_cm-1": 273, "symmetry": "Au", "relative_intensity": null, "raman_active": false, "kinetic_energy": "S 76%", "motion": "stretches Al–S"}, {"frequency_cm-1": 282, "symmetry": "Ag", "relative_intensity": null, "raman_active": true, "kinetic_energy": "S 80%, Ga 20%", "motion": "stretches Ga–S"}, {"frequency_cm-1": 284, "symmetry": "B2u (∥ b)", "relative_intensity": 84, "raman_active": false, "kinetic_energy": "Al 51%, S 46%", "motion": "stretches Al–S"}, {"frequency_cm-1": 298, "symmetry": "B3u (∥ a)", "relative_intensity": 0, "raman_active": false, "kinetic_energy": "S 57%, Al 20%, Mg 17%"}, {"frequency_cm-1": 299, "symmetry": "B3g", "relative_intensity": null, "raman_active": true, "kinetic_energy": "S 88%"}, {"frequency_cm-1": 299, "symmetry": "B1u (∥ c)", "relative_intensity": 9, "raman_active": false, "kinetic_energy": "S 67%, Ga 22%", "motion": "stretches Ga–S"}, {"frequency_cm-1": 308, "symmetry": "B2u (∥ b)", "relative_intensity": 2, "raman_active": false, "kinetic_energy": "S 43%, Mg 40%"}, {"frequency_cm-1": 310, "symmetry": "B2g", "relative_intensity": null, "raman_active": true, "kinetic_energy": "S 97%"}, {"frequency_cm-1": 323, "symmetry": "B1u (∥ c)", "relative_intensity": 83, "raman_active": false, "kinetic_energy": "S 45%, Mg 40%"}, {"frequency_cm-1": 327, "symmetry": "Ag", "relative_intensity": null, "raman_active": true, "kinetic_energy": "S 93%", "motion": "stretches Ga–S"}, {"frequency_cm-1": 329, "symmetry": "B3u (∥ a)", "relative_intensity": 100, "raman_active": false, "kinetic_energy": "Mg 48%, S 26%, Al 25%"}, {"frequency_cm-1": 336, "symmetry": "B1u (∥ c)", "relative_intensity": 47, "raman_active": false, "kinetic_energy": "S 47%, Al 41%", "motion": "stretches Al–S"}, {"frequency_cm-1": 338, "symmetry": "Au", "relative_intensity": null, "raman_active": false, "kinetic_energy": "S 60%, Mg 39%"}, {"frequency_cm-1": 351, "symmetry": "B1u (∥ c)", "relative_intensity": 41, "raman_active": false, "kinetic_energy": "S 55%, Al 24%, Mg 21%"}, {"frequency_cm-1": 352, "symmetry": "B3g", "relative_intensity": null, "raman_active": true, "kinetic_energy": "S 81%, Ga 19%", "motion": "stretches Ga–S"}, {"frequency_cm-1": 356, "symmetry": "B2u (∥ b)", "relative_intensity": 100, "raman_active": false, "kinetic_energy": "S 56%, Ga 23%, Al 17%", "motion": "stretches Ga–S"}, {"frequency_cm-1": 371, "symmetry": "B3u (∥ a)", "relative_intensity": 10, "raman_active": false, "kinetic_energy": "Mg 46%, Al 32%, S 20%"}, {"frequency_cm-1": 384, "symmetry": "B1u (∥ c)", "relative_intensity": 0, "raman_active": false, "kinetic_energy": "Al 55%, S 28%, Mg 16%", "motion": "stretches Al–S"}, {"frequency_cm-1": 390, "symmetry": "B2u (∥ b)", "relative_intensity": 9, "raman_active": false, "kinetic_energy": "Al 50%, Mg 25%, S 24%", "motion": "stretches Al–S"}, {"frequency_cm-1": 390, "symmetry": "Ag", "relative_intensity": null, "raman_active": true, "kinetic_energy": "S 99%", "motion": "stretches Ga–S"}, {"frequency_cm-1": 421, "symmetry": "B1u (∥ c)", "relative_intensity": 10, "raman_active": false, "kinetic_energy": "S 41%, Mg 35%, Al 24%", "motion": "stretches Al–S"}]}, "structure": {"cell": {"a": 7.135, "b": 7.245, "c": 10.152}, "sites": [["Mg", "4c", 0.25, 0.25, 0.25], ["Ga", "4e", 0, 0.25, 0.6367], ["Al", "4a", 0, 0, 0], ["S", "8h", 0, 0.0083, 0.2361], ["S", "8i", 0.2338, 0.25, 0.0003]], "relaxed_in": "r²SCAN", "starting_structure": "a calculated one from the Alexandria database"}, "ground_state": {"method": "r²SCAN", "program": "dft", "energy_above_hull_meV_per_atom": 42, "magnetic_order": "none"}, "notes_on_the_results": {"notes": ["The second strongest line, at 356 cm⁻¹, is 100% as strong as the strongest, so a small error could make them change places.", "The Born charges, as means over directions and each element's atoms, are 2.24 for Mg, 3.03 for Ga, 3.29 for Al and −2.14 for S. A line's dipole needn't follow from the mean Born charges, since their principal values run from −3.26 to −1.40 for S."]}, "run_times": {"this_property": ["r²SCAN DFPT Γ-point phonons, permittivity and Born charges with their ground state (14 atoms, 108 k-points, 432-point k-mesh for the density and further k-points of its own for the field's response): 1.9 min on 16 vCPUs (Intel Xeon)."]}}